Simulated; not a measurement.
{"property": "adsorption energy", "adsorbate": "O3", "adsorbate_name": "ozone", "adsorbate_formula": "O3", "surface": "bare Cu(110)", "series": ["Adsorption of oxidants on bare Cu(110), changing the oxidant", "Adsorption of O3 on bare Cu, changing the face"], "definition": "The energy of the slab with one adsorbate, less those of the relaxed clean slab and the free adsorbate, so that a negative one means binding. It has no zero-point, thermal or spin–orbit term.", "method": "Plane-wave PAW DFT, with a dipole correction and Gaussian smearing of 0.2 eV, extrapolated to none. r²SCAN+rVV10 relaxed the slabs at a cutoff of 570 eV with a shifted 2×2 mesh, and their energies are single points with a shifted 4×4 mesh. rev-vdW-DF2 and vdW-DF2 each relaxed the lowest structure and its references again, with no search of its own (so a looser form may be lower in it) and with the slab scaled to its own lattice, at 510 eV (570 for vdW-DF2). The free adsorbate is in a box, at Γ with 0.01 eV of smearing. The DFT code's cutoffs are the middle of a smooth edge, and its single points have its search for lower electronic states. The slab's runs have no spin.", "slab": "The slab was cut from the bulk crystal, with 6 atomic layers. The lowest 2 are held at the bulk's places. Its cell has 72 Cu, and one adsorbate on one side, which is 0.93 per nm².", "search": "The learned potential PET-MAD with D3 and another learned potential proposed poses from 208 starts and 24 further moves. DFT took a few steps in 9 trials, and went on to relax 3. The search was for the whole molecule, and didn't look for its reactions, whose products may lie much lower. Starts were put in contact, so a barrier may lie between the gas and a structure here.", "known_errors": "Against 16 measured energies of NH₃ and small organic molecules on Cu, Ag, Au and Pt, r²SCAN+rVV10 failed our check. It missed them by 0.22 eV on average (31% of their mean), always binding too strongly, and changes between like cases by 0.22 eV (42%). The other methods' errors in the energies were 11% in rev-vdW-DF2, 34% in vdW-DF2 and 55% in RPBE (4 cases). Against the RPA on its own structures, on Cu, Ru, Mo and TiN, r²SCAN+rVV10 bound molecules more strongly by 0.42 eV on average (44%, in 38 cases), and atoms and radicals by 0.45 eV (12%, in 17). rev-vdW-DF2 did so by 21% and 13%. In 70 random cases, two searches that were at least as thorough as this one differed by over 0.05 eV in five (by up to 1.2 eV, or about 50%), and in a sixth only one of them found a minimum with the molecule whole. So a lower structure is missed in a few per cent or more. In 25 cases, 1.3 to 2 times the area moved the energy by 0.02 eV on average (1%), and 0.19 at most. On ten metallic faces two more held layers moved CO's and O's energies by 0.06 eV on average (2%), and by 0.13 at most.", "adsorption_energy_eV": {"r²SCAN+rVV10": -3.79, "rev-vdW-DF2": -3.2, "vdW-DF2": -3.15}, "agreement": "The 3 functionals agree on the sign. They span 0.64 eV, or 17% of r²SCAN+rVV10's value.", "lower_product_from_another_start": {"about": "So in r²SCAN+rVV10 the whole adsorbate is at best metastable. The barrier to this wasn't calculated and may be high, and other products may lie lower.", "binding": "It is split into 3 × O (bonded to the surface's Cu). Within the adsorbate 2 O–O bonds opened. Within the slab 3 Cu–Cu bonds opened.", "energy_from_the_same_zero_eV": {"r²SCAN+rVV10": -7.77, "rev-vdW-DF2": -6.74, "vdW-DF2": -6.95}}, "log10_of_the_desorption_rate_per_s": {"about": "Only an estimate, which takes the binding energy for the barrier. Its prefactor of 1e16 per second is assumed, and could be off by two or three powers of ten. Each 0.1 eV of error in the energy is about another, and r²SCAN+rVV10 mostly binds too strongly, so the true rate is probably higher, and may lie outside the range. A reaction may come first.", "150 °C": {"r²SCAN+rVV10": -29, "range_over_the_functionals": [-29, -22]}, "300 °C": {"r²SCAN+rVV10": -17, "range_over_the_functionals": [-17, -12]}}, "in_r²SCAN+rVV10": {"geometry": {"about": "A bond here is a distance within 0.4 Å of the sum of two covalent radii, or 0.3 Å with H.", "binding": "2 of its O are each bonded to 2 Cu of the surface.", "bonds_to_the_surface": {"adsorbate O (which had bonds to 1 O) to surface Cu": {"ang": [1.93, 1.93, 1.93, 1.93], "bond_index_ICOBI": [0.23, 0.23, 0.23, 0.23]}}, "height_of_its_lowest_O_over_the_outermost_Cu_ang": 1.37, "its_most_changed_bonds_free_and_adsorbed_ang": {"O–O": [[1.257, 1.436], [1.257, 1.436]]}, "largest_move_in_the_slab_but_for_H_ang": {"Cu": 0.11}, "shortest_distance_to_its_periodic_images_ang": 8.28}, "parts_of_the_energy_eV": {"straining_the_slab": 0.17, "straining_the_adsorbate": 1.23, "joining_the_two_in_those_shapes": -5.19}, "rVV10's_term_within_the_whole_eV": -0.22, "bader_charges_e": {"net_on_the_adsorbate's_atoms": -1.2, "at_its_closest_bonds_before_and_after": {"adsorbate O (which had bonds to 1 O)": [-0.12, -0.59], "surface Cu": [0.0, 0.26]}}, "dipole_of_the_free_adsorbate_debye": 0.65, "work_function_clean_and_covered_eV": [4.53, 4.99], "d_band_centre_of_the_clean_site_from_the_fermi_level_eV": {"Cu": -2.44}, "vibrations": {"about": "Harmonic and unscaled. The slab is fixed but for atoms bonded to the adsorbate (unless 6.5 or more times as heavy as their partner), so some modes are partly the slab's. The zero-point change is with all of it fixed. The adsorbed list has only modes with over 12% of their kinetic energy on the adsorbate. Modes against the surface are rough, and those under 100 cm⁻¹ aren't listed.", "free_per_cm": [1244, 1152, 749], "adsorbed_per_cm": [798, 470, 457, 395, 391, 371, 359, 189, 163, 155, 139, 133, 119, 104, 101], "change_of_zero_point_energy_on_adsorption_eV": 0.01}, "structure": {"about": "In Å, from the slab's nearest atom, with z along the outward normal.", "cell_ang": [[10.07, 0.0, 0.0], [0.0, 10.681, 0.0], [0.0, 0.0, 23.0]], "adsorbate": ["O -1.32 -2.94 1.31", "O -1.31 -1.74 2.10", "O -1.32 -0.54 1.31"], "nearest_atoms_of_the_slab": ["Cu 0.00 0.00 0.00", "Cu 0.00 -3.48 0.00", "Cu -2.63 -3.48 0.00", "Cu -2.63 0.00 0.00", "Cu -1.32 -1.74 -1.31", "Cu -1.31 -5.29 -1.22", "Cu -1.31 1.81 -1.22", "Cu 1.22 -1.74 -1.25", "Cu -3.85 -1.74 -1.26", "Cu -0.05 -3.53 -2.49"]}}, "as_the_other_functionals_relaxed_it": {"rev-vdW-DF2": {"lattice_longer_by_percent": 1.3, "bond_from_its_O_to_Cu_ang": 1.95}, "vdW-DF2": {"lattice_longer_by_percent": 5.4, "bond_from_its_O_to_Cu_ang": 1.99}}, "orbital_levels_from_the_vacuum_eV": {"about": "An empty level within 1.2 eV of the vacuum is left out.", "r²SCAN+rVV10": {"free_adsorbate": {"highest_filled": -8.2, "lowest_empty": -6.0}}}, "runs_below": "They are those on the slab with its adsorbate, and any that ran out of memory. The references' had like inputs, and are left out with their warnings. The first steps were stopped after six on purpose, which the DFT code can call a failure.", "run_times": ["relaxations with a learned potential, and not DFT (75 atoms): 29 s on one shared H100.", "search for poses with the learned potential PET-MAD-S 1.6.0 and D3 (75 atoms): 469 s on 16 vCPUs (Intel Xeon).", "r²SCAN+rVV10 first steps from several poses in the DFT code, 4 runs (75 atoms): 246 to 588 s each on 8 vCPUs (AMD EPYC, Intel Xeon).", "r²SCAN+rVV10 relaxation (75 atoms): 355 s on 8 vCPUs (AMD EPYC).", "r²SCAN+rVV10 forces at displaced structures, for vibrations, in the DFT code (75 atoms): 3,156 s on 8 vCPUs (Intel Xeon).", "r²SCAN+rVV10 single point, 2 runs (75 atoms): 285 to 474 s each on 16 vCPUs (AMD EPYC, Intel Xeon).", "rev-vdW-DF2 relaxation, 2 runs (75 atoms): 82 to 85 s each on 8 vCPUs (AMD EPYC, Intel Xeon).", "rev-vdW-DF2 single point, 2 runs (75 atoms): 74 to 196 s each on 16 vCPUs (AMD EPYC, Intel Xeon).", "vdW-DF2 relaxation, 2 runs (75 atoms): 130 to 162 s each on 8 vCPUs (AMD EPYC, Intel Xeon).", "vdW-DF2 single point, 2 runs (75 atoms): 94 to 112 s each on 16 vCPUs (AMD EPYC, Intel Xeon)."]}